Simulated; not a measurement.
{"formula": "Sr2Ir2CuSi3", "space_group": "Amm2", "property": "relaxed structure and formation energy", "method": {"name": "r²SCAN", "program": "our DFT code", "known_error": "On alloys and other crystals with few anions or none in our tests, it missed measured formation enthalpies by 0.05 eV per atom and volumes by 1.5% on average. Its competing phases and elements may have used any of our builds. Put on one zero, their energies agreed within 0.13 meV per atom in nine of ten, but about one magnetic run in fifty ended in another state."}, "notes": ["A learned potential took the relaxation's first steps, and DFT finished it. No distortion of lower symmetry was looked for, except any that an order of spins or orbitals brings, so the crystal may be unstable against one.", "In our tests the cohesive energies of 22 transition metals missed by 0.4 eV per atom on average, and a compound carries its elements' errors in proportion.", "The states at the Fermi level are averaged over about 0.1 eV.", "A label such as Sr1 counts that element's sites, in the structure's order.", "The formation energy is relative to fcc Sr (ferromagnetic in r²SCAN, unlike the real metal; the moments lower that metal by about 8 meV per Sr atom), fcc Ir, fcc Cu and diamond Si.", "Our list of phases has no other structure of this formula, so none was compared."], "structure": {"cell": {"a": 4.158, "b": 4.248, "c": 17.134}, "sites": [["Sr", "2a", 0, 0, 0], ["Sr", "2b", 0.5, 0, 0.2019], ["Ir", "2a", 0, 0, 0.3508], ["Ir", "2b", 0.5, 0, 0.8514], ["Cu", "2a", 0, 0, 0.6355], ["Si", "2a", 0, 0, 0.7802], ["Si", "2b", 0.5, 0, 0.4222], ["Si", "2b", 0.5, 0, 0.567]], "relaxed_in": "r²SCAN", "before_relaxation": {"source": "a calculated one, made by putting other elements into a structure from the Materials Project or the Crystallography Open Database and relaxing it with the learned potential PET-OMat", "space_group": "Amm2", "cell": {"a": 4.173, "b": 4.237, "c": 17.4}, "sites": [["Sr", "2a", 0, 0, 0], ["Sr", "2b", 0.5, 0, 0.202], ["Ir", "2a", 0, 0, 0.3514], ["Ir", "2b", 0.5, 0, 0.852], ["Cu", "2a", 0, 0, 0.6359], ["Si", "2a", 0, 0, 0.7804], ["Si", "2b", 0.5, 0, 0.4226], ["Si", "2b", 0.5, 0, 0.5661]]}}, "values": {"formation_energy_eV_per_atom": -0.721, "energy_above_hull_meV_per_atom": 38, "cohesive_energy_eV_per_atom": 5.19, "band_gap_eV": 0.0, "states_at_fermi_level_per_eV_per_atom": 0.42, "unenhanced_sommerfeld_coefficient_mJ_per_K2_per_mol_of_atoms": 0.99, "density_g_per_cm3": 7.76, "volume_Å3_per_atom": 18.91, "magnetic_order": "none", "formation_energy_with_spin_orbit_eV_per_atom": -0.708, "band_gap_with_spin_orbit_eV": 0.0, "states_at_fermi_level_with_spin_orbit_per_eV_per_atom": 0.42, "dimensions_of_bonding": 3, "is_polar": true, "nearest_neighbours_Å": {"Cu–Si": 2.39, "Ir–Si": 2.41, "Sr–Si": 3.14, "Sr–Cu": 3.15}, "neighbours": {"Sr1": "2 Cu at 3.15 Å, 8 Si (4 at 3.19 and 4 at 3.26 Å) and 4 Ir (2 at 3.29 and 2 at 3.32 Å) [1 more Si at 3.77 Å]", "Sr2": "6 Si (2 at 3.14 and 4 at 3.26 Å), 4 Cu at 3.18 Å and 4 Ir (2 at 3.29 and 2 at 3.33 Å) [1 more Si at 3.78 Å]", "Ir1 and Ir2": "4 Si at 2.41 to 2.45 Å, 4 Ir at 2.97 Å and 4 Sr at 3.29 to 3.33 Å", "Cu": "3 Si (2 at 2.39 and 1 at 2.48 Å) and 6 Sr (2 at 3.15 and 4 at 3.18 Å)", "Si1": "4 Ir (2 at 2.41 and 2 at 2.44 Å), 1 Cu at 2.48 Å and 4 Sr at 3.26 Å [1 more Sr at 3.77 Å]", "Si2": "4 Ir (2 at 2.41 and 2 at 2.45 Å), 1 Si at 2.48 Å and 4 Sr at 3.26 Å [1 more Sr at 3.78 Å]", "Si3": "2 Cu at 2.39 Å, 1 Si at 2.48 Å and 6 Sr (2 at 3.14 and 4 at 3.19 Å)"}, "lowest_mixture_of_other_formulas": [{"formula": "SrIr2Si2", "space_group": "P2_1/c", "share_of_atoms": 0.625, "formation_energy_eV_per_atom": -0.967, "structure_is_by_analogy": true}, {"formula": "Sr2Cu3Si2", "space_group": "R-3m", "share_of_atoms": 0.263, "formation_energy_eV_per_atom": -0.369, "structure_is_from": "our own calculations"}, {"formula": "Sr2CuSi3", "space_group": "Fmmm", "share_of_atoms": 0.075, "formation_energy_eV_per_atom": -0.549, "structure_is_from": "OQMD"}, {"formula": "Sr2Si", "space_group": "Pnma", "share_of_atoms": 0.037, "formation_energy_eV_per_atom": -0.463, "structure_is_from": "the Materials Project"}], "energy_above_that_mixture_meV_per_atom": 38}, "notes_on_the_results": {"notes": ["The values with spin–orbit coupling rest on a further run, with no atom moved. All the others leave it out. In our tests on six compounds, our DFT code and VASP differed by 0.01 eV per atom on average in the coupling's effect on the formation energy. The coupling's change in the states at the Fermi level is only rough, above all near a band's edge, since its tetrahedra aren't corrected for the bands' curvature.", "The hull is built from a list of measured and predicted phases of these elements, in the same method. Most of those were relaxed by a learned potential and then loosely by DFT, which in a few left the potential's cell as it was. Where a further search of such a phase's structure and magnetic order ended lower and lowers the hull, that result counts.", "No lower state came from starting with parallel spins."]}, "run_times": {"relaxation_and_ground_state": ["Our DFT code, r²SCAN single point, 5 runs (8 atoms): from 14 s (200 k-points, light settings) to 29 s (576 k-points) on 4 vCPUs (AMD EPYC), summing to 1.8 min.", "Our DFT code, r²SCAN relaxation (8 atoms, 270 k-points, 6 steps): 12 s on 16 vCPUs (AMD EPYC).", "Our DFT code, r²SCAN single point with band energies (8 atoms, 270 k-points, bands at 254 k-points): 12 s on 16 vCPUs (AMD EPYC).", "Our DFT code, r²SCAN single point with density of states (8 atoms, 189 k-points, 1,512-point k-mesh for the density of states): 12 s on 16 vCPUs (AMD EPYC).", "Our DFT code, r²SCAN+SOC single point with density of states (8 atoms, 189 k-points, 1,512-point k-mesh for the density of states): 40 s on 16 vCPUs (AMD EPYC).", "Together these used 27 vCPU-minutes."]}}